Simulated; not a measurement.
{"formula": "Sr2CaGa2Ge2", "space_group": "Immm", "property": "electric field gradients and quadrupole couplings", "method": {"name": "r²SCAN", "program": "dft", "known_error": "In our tests on 74 crystals, 83 quadrupole couplings of various elements lay typically 10% from the measured ones, and within 25% four times in five, though small ones can be far off."}, "notes": ["The gradients are for atoms at rest. Vzz is the tensor's principal value of largest size. A coupling is the size of eQVzz/h, for the isotope's tabulated quadrupole moment Q (Stone, IAEA, INDC(NDS)-0833, 2021)."], "caution": "Some of these results are doubtful; see the notes after them.", "values": {"sites": {"Sr": {"Vzz_1e21_V_per_m2": -1.14, "asymmetry": 0.75, "isotope": "87Sr", "quadrupole_coupling_size_MHz": 8.43, "highest_NQR_line_MHz": 1.34}, "Ca": {"Vzz_1e21_V_per_m2": -1.28, "asymmetry": 0.35, "isotope": "43Ca", "quadrupole_coupling_size_MHz": 1.26, "highest_NQR_line_MHz": 0.267}, "Ga": {"Vzz_1e21_V_per_m2": -3.87, "asymmetry": 0.45, "Vzz_axis": "along c (towards a neighbouring Ga)", "isotope": "69Ga", "quadrupole_coupling_size_MHz": 16.0, "highest_NQR_line_MHz": 8.27}, "Ge": {"Vzz_1e21_V_per_m2": -5.2, "asymmetry": 0.34, "isotope": "73Ge", "quadrupole_coupling_size_MHz": 24.7, "highest_NQR_line_MHz": 4.07}}}, "structure": {"cell": {"a": 4.164, "b": 4.699, "c": 18.935}, "sites": [["Sr", "4i", 0, 0, 0.1817], ["Ca", "2b", 0, 0.5, 0.5], ["Ga", "4j", 0.5, 0, 0.4369], ["Ge", "4i", 0, 0, 0.362]], "relaxed_in": "r²SCAN", "starting_structure": "a calculated one, made by putting other elements into a structure from the Materials Project or the Crystallography Open Database and relaxing it with the learned potential PET-OMat"}, "ground_state": {"method": "r²SCAN", "program": "dft", "energy_above_hull_meV_per_atom": 27, "magnetic_order": "none"}, "notes_on_the_results": {"notes": ["By Löwdin's projections, Ga's p orbital along the axis of Vzz holds 0.78 electrons, and the two across it 0.78 each on average. These counts move charge from anions to cations, so they compare only between sites with like neighbours, and to about 0.03 electron. In our tests an imbalance of under 0.2 electron followed the gradient poorly.", "At Sr, Ca and Ge, a coarser mesh of k-points may change the gradient by up to a quarter, or by 0.04 × 10²¹ V/m² where it is small."]}, "run_times": {"this_property": ["r²SCAN single point with electric field gradients, 2 runs (7 atoms): 11 s (1,125 k-points) and 17 s (2,160 k-points) on 16 vCPUs (AMD EPYC).", "r²SCAN single point (7 atoms, 512 k-points): 30 s on 4 vCPUs (AMD EPYC).", "Together these used 9.5 vCPU-minutes."]}}